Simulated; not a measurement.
{"formula": "ScNb2Ga4", "space_group": "I4/mmm", "property": "Bader charges", "method": {"name": "r²SCAN, with Bader's analysis of the density", "program": "our DFT code", "known_error": "In our tests on over 100 crystals, our DFT code's and VASP's mean charges of an element differed by 0.01 e in the median, and by about 0.3 e at most, in perchlorates, where our DFT code's match a calculation with all the electrons."}, "notes": ["A Bader charge is not an oxidation state: in a salt it's usually smaller, and in an alloy it also counts how the atoms share the space.", "Our own script averages the atoms' charges, and gives any maximum of the density on a bond between two like atoms of a non-metal or metalloid to those atoms.", "Electrons between the atoms, as in an electride, count as an atom's unless the density has a maximum there."], "structure": {"cell": {"a": 6.606, "c": 5.541}, "sites": [["Sc", "2a", 0, 0, 0], ["Nb", "4d", 0, 0.5, 0.25], ["Ga", "8h", 0.3015, 0.3015, 0]], "relaxed_in": "r²SCAN", "starting_structure": "a calculated one from the Alexandria database"}, "values": {"mean_charges_e": {"Sc": 1.53, "Nb": 0.61, "Ga": -0.69}, "mean_basin_volumes_Å3": {"Sc": 12.3, "Nb": 16.5, "Ga": 18.9}}, "ground_state": {"method": "r²SCAN", "program": "our DFT code", "energy_above_hull_meV_per_atom": 8, "magnetic_order": "none"}, "run_times": {"this_property": ["Our DFT code, r²SCAN single point with Bader charges (7 atoms, 9×9×9 k-mesh): 18 s on 4 vCPUs (AMD EPYC)."]}}